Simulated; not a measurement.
{"formula": "Rb4ClF3", "space_group": "Cmmm", "property": "electric field gradients and quadrupole couplings", "method": {"name": "r²SCAN+rVV10", "program": "dft", "known_error": "In our tests on 74 crystals, 83 quadrupole couplings of various elements lay typically 10% from the measured ones, and within 25% four times in five, though small ones can be far off."}, "notes": ["The gradients are for atoms at rest. Vzz is the tensor's principal value of largest size. A coupling is the size of eQVzz/h, for the isotope's tabulated quadrupole moment Q (Stone, IAEA, INDC(NDS)-0833, 2021). A site's number counts its element's sites in the structure's order.", "The remaining notes are on the crystal's structure and ground state.", "The gap of a halide in r²SCAN+rVV10 is typically 25 to 35% too narrow, by our tests."], "caution": "Some of these results are doubtful; see the notes after them.", "values": {"sites": {"Rb1": {"Vzz_1e21_V_per_m2": 2.28, "asymmetry": 0.44, "isotope": "87Rb", "quadrupole_coupling_size_MHz": 7.36, "highest_NQR_line_MHz": 3.8}, "Rb2": {"Vzz_1e21_V_per_m2": -2.05, "asymmetry": 0.35, "isotope": "87Rb", "quadrupole_coupling_size_MHz": 6.63, "highest_NQR_line_MHz": 3.38}, "Cl": {"Vzz_1e21_V_per_m2": 0.55, "asymmetry": 0.86, "Vzz_axis": "along a", "isotope": "35Cl", "quadrupole_coupling_size_MHz": 1.08, "highest_NQR_line_MHz": 0.604}, "F1": {"Vzz_1e21_V_per_m2": -0.098, "asymmetry": 0.24}, "F2": {"Vzz_1e21_V_per_m2": 0.44, "asymmetry": 0.75}}}, "structure": {"cell": {"a": 8.3, "b": 11.716, "c": 4.121}, "sites": [["Rb", "4g", 0.221, 0, 0], ["Rb", "4j", 0, 0.2364, 0.5], ["Cl", "2c", 0.5, 0, 0.5], ["F", "2d", 0, 0, 0.5], ["F", "4e", 0.25, 0.25, 0]], "relaxed_in": "r²SCAN+rVV10", "starting_structure": "a calculated one from the Alexandria database"}, "ground_state": {"method": "r²SCAN+rVV10", "program": "dft", "energy_above_hull_meV_per_atom": 52, "magnetic_order": "none"}, "notes_on_the_results": {"notes": ["By Löwdin's projections, Cl's p orbital along the axis of Vzz holds 1.93 electrons, and the two across it 1.94 each on average. These counts move charge from anions to cations, so they compare only between sites with like neighbours, and to about 0.03 electron. In our tests an imbalance of under 0.2 electron followed the gradient poorly.", "Where the asymmetry is near 1, Vzz's sign and axis say little."]}, "run_times": {"this_property": ["r²SCAN+rVV10 single point with electric field gradients (8 atoms, 224 k-points): 21 s on 4 vCPUs (Intel Xeon).", "r²SCAN+rVV10 single point (8 atoms, 224 k-points): 26 s on 4 vCPUs (Intel Xeon).", "Together these used 3.1 vCPU-minutes."]}}